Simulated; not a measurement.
{"formula": "Y4C2Bi", "space_group": "Cmcm", "property": "relaxed structure and formation energy", "method": {"name": "r²SCAN", "program": "dft", "known_error": "On alloys and other crystals with few anions or none in our tests, it missed measured formation enthalpies by 0.05 eV per atom and volumes by 1.5% on average. Its competing phases and elements may have used any of our builds. Put on one zero, their energies agreed within 0.13 meV per atom in nine of ten, but about one magnetic run in fifty ended in another state."}, "notes": ["A learned potential took the relaxation's first steps, and DFT finished it. No distortion of lower symmetry was looked for, except any that an order of spins or orbitals brings, so the crystal may be unstable against one.", "In our tests the cohesive energies of 22 transition metals missed by 0.4 eV per atom on average, and a compound carries its elements' errors in proportion.", "Without spin–orbit coupling, which lowers free atoms of Tl, Pb, Bi and Po, the cohesive energy is too high.", "The states at the Fermi level are averaged over about 0.1 eV.", "A label such as Y1 counts that element's sites, in the structure's order.", "The formation energy is relative to hcp Y (ferromagnetic in r²SCAN, unlike the real metal; the moments lower that metal by about 40 meV per Y atom), graphite and rhombohedral Bi.", "Our list of phases has no other structure of this formula, so none was compared."], "structure": {"cell": {"a": 3.85, "b": 12.421, "c": 12.932}, "sites": [["Y", "4a", 0, 0, 0], ["Y", "4c", 0, 0.4162, 0.25], ["Y", "8f", 0, 0.2597, 0.6014], ["C", "8f", 0, 0.3633, 0.0582], ["Bi", "4c", 0, 0.1102, 0.25]], "relaxed_in": "r²SCAN", "before_relaxation": {"source": "a calculated one from the Alexandria database", "space_group": "Cmcm", "cell": {"a": 3.819, "b": 12.489, "c": 13.041}, "sites": [["Y", "4a", 0, 0, 0], ["Y", "4c", 0, 0.4139, 0.25], ["Y", "8f", 0, 0.259, 0.6005], ["C", "8f", 0, 0.3636, 0.0589], ["Bi", "4c", 0, 0.1103, 0.25]]}}, "values": {"formation_energy_eV_per_atom": -0.631, "energy_above_hull_meV_per_atom": 4, "cohesive_energy_eV_per_atom": 5.49, "band_gap_eV": 0.0, "states_at_fermi_level_per_eV_per_atom": 0.18, "unenhanced_sommerfeld_coefficient_mJ_per_K2_per_mol_of_atoms": 0.43, "density_g_per_cm3": 6.32, "volume_Å3_per_atom": 22.09, "magnetic_order": "antiferromagnetic", "kind_of_order_is_decided_in_this_method": true, "net_moment_μB_per_formula_unit": 0.0, "formation_energy_with_spin_orbit_eV_per_atom": -0.624, "band_gap_with_spin_orbit_eV": 0.0, "states_at_fermi_level_with_spin_orbit_per_eV_per_atom": 0.2, "dimensions_of_bonding": 3, "is_polar": false, "nearest_neighbours_Å": {"Y–C": 2.43, "Y–Bi": 3.08}, "neighbours": {"Y1": "4 C at 2.67 Å, 2 Y at 3.48 Å and 2 Bi at 3.51 Å [YC₄ square]", "Y2": "2 C at 2.57 Å (150° apart), 2 Bi at 3.08 Å and 4 Y at 3.49 Å", "Y3": "3 C (1 at 2.43 and 2 at 2.52 Å), 2 Bi at 3.16 Å and 5 Y (2 at 3.26, 1 at 3.48 and 2 at 3.49 Å)", "C": "6 Y at 2.43 to 2.67 Å [CY₆ octahedron, angles 82 to 100°]", "Bi": "8 Y (2 at 3.08, 4 at 3.16 and 2 at 3.51 Å) [1 more Y at 3.80 Å]"}, "shortest_distances_of_other_pairs_Å": {"Bi–Bi": 3.85}, "lowest_mixture_of_other_formulas": [{"formula": "Y3CBi", "space_group": "Cmmm", "share_of_atoms": 0.714, "formation_energy_eV_per_atom": -0.706, "structure_is_from": "OQMD"}, {"formula": "Y3C4", "space_group": "P4/mnc", "share_of_atoms": 0.2, "formation_energy_eV_per_atom": -0.475, "structure_is_from": "the Materials Project"}, {"formula": "Y2C", "space_group": "R-3m", "share_of_atoms": 0.086, "formation_energy_eV_per_atom": -0.418, "structure_is_from": "the Materials Project"}], "energy_above_that_mixture_meV_per_atom": 4}, "notes_on_the_results": {"notes": ["The values with spin–orbit coupling rest on a further run, with no atom moved and the spins started along c. All the others leave it out. The coupling's change in the states at the Fermi level is only rough, above all near a band's edge, since its tetrahedra aren't corrected for the bands' curvature.", "The hull is built from a list of measured and predicted phases of these elements, in the same method. Most of those were relaxed by a learned potential and then loosely by DFT, which in a few left the potential's cell as it was. Unlike the crystal, the competing phases and elements weren't searched for opposed orders of spins that no one atom holds, which could lower some of them.", "Through its 4 C, Y1 shares edges with 4 Y, and corners with 12 Y (Y–C–Y 96 to 175°). Through its 2 C, Y2 shares corners with 10 Y (Y–C–Y 87 to 163°). Through its 3 C, Y3 shares edges with 3 Y, and corners with 9 Y (Y–C–Y 87 to 175°). That count leaves out Bi.", "Each spin is spread over several atoms or lies between them. The spin density's absolute value adds up to 0.84 μB per formula unit, and the moments within atomic spheres, without their signs, to 0.17. The state that counts as parallel spins has a net moment of 1.04 μB per formula unit. DFT often gives a metal weak moments that the real one lacks, so this one's may not be real.", "It has no gap, as the valence and conduction bands overlap, by at least 0.32 eV.", "With spin–orbit coupling it has no gap, as the valence and conduction bands overlap by at least 0.27 eV. Without it there is none, as they overlap by at least 0.32 eV. The two overlaps come from different k-points, so a change in them needn't all be the coupling's."]}, "run_times": {"relaxation_and_ground_state": ["The learned potential PET-MAD, first guess at the structure, which DFT may not use (14 atoms): 14 s on 4 vCPUs (AMD EPYC).", "r²SCAN single point, 2 runs (14 atoms): 16 s (180 k-points, light settings) and 21 s (40 k-points, spin-polarised) on 4 vCPUs (AMD EPYC).", "r²SCAN single point, 13 runs: from 11 s (14 atoms, 160 k-points, spin-polarised, light settings) to 67 s (28 atoms, 90 k-points, spin-polarised, light settings) on 16 vCPUs (AMD EPYC), summing to 5.7 min.", "r²SCAN relaxation, 4 runs (14 atoms): from 14 s (180 k-points, 5 steps) to 33 s (324 k-points, spin-polarised, 4 steps) on 16 vCPUs (AMD EPYC), summing to 85 s.", "r²SCAN single point, 22 runs (spin-polarised): from 14 s (14 atoms, 80 k-points, light settings) to 11 min (28 atoms, 162 k-points) on 4 vCPUs (Intel Xeon), summing to 52 min.", "r²SCAN single point (28 atoms, 160 k-points, spin-polarised): 84 s on 16 vCPUs (Intel Xeon).", "r²SCAN relaxation (28 atoms, 162 k-points, spin-polarised, 4 steps): 2.2 min on 16 vCPUs (Intel Xeon).", "r²SCAN single point with band energies, 2 runs (28 atoms, 162 k-points, spin-polarised): 83 s (bands at 32 k-points) and 3.3 min (bands at 94 k-points) on 16 vCPUs (Intel Xeon).", "r²SCAN single point with band energies (28 atoms, 162 k-points, bands at 17 k-points, spin-polarised): 2.7 min on 4 vCPUs (Intel Xeon).", "r²SCAN single point with density of states (28 atoms, 32 k-points, 256-point k-mesh for the density of states, spin-polarised): 2.3 min on 4 vCPUs (Intel Xeon).", "r²SCAN+SOC single point with density of states (28 atoms, 32 k-points, 256-point k-mesh for the density of states): 27 min on 16 vCPUs (Intel Xeon).", "r²SCAN+SOC single point with band energies (28 atoms, 32 k-points, bands at 13 k-points): 18 min on 16 vCPUs (Intel Xeon).", "Together these used 20 vCPU-hours."]}}